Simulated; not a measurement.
{"formula": "Bi12TiO20", "space_group": "I23", "property": "point defect", "of": {"defect": "Mn on Ti's site"}, "method": {"name": "HSE06 supercell at one k-point, with the atoms held where r²SCAN left them after a search in PBEsol, and corrected for its size", "program": "VASP 6.6.1, with our DFT code for the band gap and the permittivities, and pydefect 0.10.1 for the correction", "known_error": "Twelve levels of V to Ni in five semiconductors, none an oxide or halide, lay 0.2 eV too near the valence band on average and up to 0.75."}, "notes": ["Where Mn has a partly filled d or f shell, its levels are less sure, since its structures and spins come from semilocal functionals, and a hybrid too can misplace such a shell.", "Only the nearest neighbours are listed, so longer bonds may be left out.", "In such a compound of Bi and Ti, HSE06's gap may be too wide as well as too narrow, and the levels' depths err with it.", "The remaining notes are on the crystal's structure and ground state.", "With spin–orbit coupling a gap in r²SCAN is usually too narrow, so it needn't be nearer the real one than the gap without."], "caution": "Some of these results are doubtful; see the notes after them.", "structure": {"cell": {"a": 10.216}, "sites": [["Bi", "24f", 0.0159, 0.1769, 0.3189], ["Ti", "2a", 0, 0, 0], ["O", "8c", 0.1932, 0.1932, 0.1932], ["O", "8c", 0.3967, 0.3967, 0.3967], ["O", "24f", 0.0125, 0.3667, 0.7479]], "relaxed_in": "r²SCAN", "starting_structure": "a calculated one from the Materials Project"}, "values": {"host_band_gap_eV": 3.53, "stable_charges": [2, 1, -2], "transition_levels": [{"charges": "+2/+1", "above_valence_band_eV": 0.37, "below_conduction_band_eV": 3.16}, {"charges": "+1/-2", "above_valence_band_eV": 1.94, "below_conduction_band_eV": 1.59}]}, "ground_state": {"method": "r²SCAN", "program": "our DFT code", "energy_above_hull_meV_per_atom": 0, "magnetic_order": "none"}, "notes_on_the_results": {"notes": ["Charges from +3 to −3 were calculated, in a supercell of 66 atoms whose images lie 10.2 Å apart. There, at one mean-value k-point, away from Γ, VASP relaxed 39 defect structures with PBEsol, and then, with r²SCAN, the best at each charge that the defect held. A relaxation stops, often at its first step in the second functional, once it is predicted to gain under 4 meV more in the first or 8 meV in the second, and that gain is counted. One that runs out of steps may have up to 50 meV left. The size correction (after Kumagai and Oba) uses a static permittivity of 42.", "VASP then ran HSE06 on seven of the defect's structures and on the perfect cell, with the atoms held. Those are the states that were stable in r²SCAN or might become so, with any other spin that lay lowest in PBEsol but that neither of the two could hold, and the hybrid hasn't tested any other charge. The valence-band top is the perfect cell's highest level, moved by r²SCAN's step from its k-point to the true top, and the gap of 3.5 eV is HSE06's by our DFT code. These values leave out spin–orbit coupling, which narrows the ground state's gap by 0.29 eV.", "As the Fermi level rises through the gap, the defect's charge goes from +2 to +1, then −2. (+2/+1) lies 0.37 eV above the valence-band top and 3.16 eV below the conduction-band bottom. (+1/−2) lies 1.94 eV above the valence-band top and 1.59 eV below the conduction-band bottom. It takes more than one electron at once (negative U), and there the charge 0 lies 0.16 eV higher and −1 lies 0.13 eV higher.", "Counting from the valence-band top, the study from r²SCAN's energies, in the same gap, has (+3/+2) at 0.47 eV; (+2/+1) at 0.81 eV; (+1/−2) at 2.28 eV.", "At a charge of +2, with one unpaired electron and 91% of the atoms' spin on one Mn, it has 4 O at 1.66 Å, where Ti had 4 O at 1.83 Å. At a charge of +1, with two unpaired electrons and 94% of the atoms' spin on one Mn, it has 4 O at 1.70 Å, where Ti had 4 O at 1.83 Å. At a charge of −2, with five unpaired electrons and 96% of the atoms' spin on one Mn, it has 4 O at 2.06 Å, where Ti had 4 O at 1.83 Å.", "In HSE06 some of the charge is in a band at a charge of −3, so that state is left out.", "At a charge of +3, HSE06 leaves a force of 1.1 eV/Å, net of any in the perfect cell, on an atom of a localised state that misses being stable by 0.19 eV, so that state might gain up to some tenths of an eV by relaxing.", "The remaining notes are on the crystal's structure and ground state.", "The ground state's band edges weren't searched for again with spin–orbit coupling, so its gap with that may be too wide.", "Without spin–orbit coupling, a wide gap in r²SCAN of an oxide of Bi is typically within about 10% of the measured edge of absorption."]}, "run_times": {"this_property": ["Our DFT code, r²SCAN single point (33 atoms, 5×5×5 k-mesh): 18 s on 16 vCPUs (AMD EPYC).", "Our DFT code, HSE06 single point with band energies (33 atoms, 3×3×3 k-mesh, bands at 2 k-points): 2.4 min on 16 vCPUs (AMD EPYC).", "Our DFT code, r²SCAN single point with band energies (33 atoms, 32 k-points, bands at 4 k-points): 29 s on 4 vCPUs (AMD EPYC).", "Our DFT code, r²SCAN DFPT Γ-point phonons, permittivity and Born charges with their ground state (33 atoms, 3×3×3 k-mesh, further k-points of its own for the field's response): 3.2 min on 16 vCPUs (AMD EPYC).", "pydefect, finite-size charge corrections, 47 runs: 2 to 3 s each on 4 vCPUs (AMD EPYC), summing to 1.9 min.", "Its runs, timed or not, include those on the perfect crystal, and the semilocal search for the defect's structures."]}}